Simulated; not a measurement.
{"formula": "HgSO4", "space_group": "Pmn2_1", "property": "electronic permittivity and Born charges", "method": {"name": "HSE06 perturbation theory, with the ions held, on the structure from r²SCAN", "program": "dft", "known_error": "In our tests of HSE06 on 19 crystals without moments, the electronic permittivity was typically 2% from the measured one, and at worst 35% too low."}, "notes": ["The indices and the reflectance, at normal incidence, hold well below the gap and above the vibrations, and the polarisability is by Clausius and Mossotti's relation. A single permittivity is a mean over directions, and the single index and the reflectance follow from the mean electronic permittivity. The principal indices are listed lowest first, and the birefringence is their spread.", "Tensors have x along a and y in the plane of a and b, and a Born tensor is that of the atom at its site's listed position, with a row for each direction of the field. An element's sites are numbered in the structure's order.", "The structure's stability wasn't tested in HSE06.", "The values leave out spin–orbit coupling.", "The remaining notes are on the crystal's structure and ground state.", "The gap in r²SCAN is typically 20 to 30% too narrow, by our tests."], "values": {"electronic_permittivity": 3.29, "refractive_index": 1.81, "principal_refractive_indices": [1.778, 1.79, 1.873], "birefringence": 0.095, "reflectance_below_the_gap": 0.084, "electronic_polarisability_Å3_per_formula_unit": 7.97, "electronic_permittivity_tensor": [[3.51, 0, 0], [0, 3.16, 0], [0, 0, 3.2]], "born_charges_e": [{"site": "Hg", "mean": 2.86, "tensor": [[3.1, 0, 0], [0, 2.71, 0.17], [0, 0.13, 2.78]]}, {"site": "S", "mean": 3.95, "tensor": [[4.28, 0, 0], [0, 3.88, 0.05], [0, 0.61, 3.69]]}, {"site": "O1", "mean": -1.67, "tensor": [[-0.94, 0, 0], [0, -2.45, -0.57], [0, -0.77, -1.6]]}, {"site": "O2", "mean": -1.66, "tensor": [[-0.95, 0, 0], [0, -1.58, -0.42], [0, -0.44, -2.44]]}, {"site": "O3", "mean": -1.75, "tensor": [[-2.74, -0.64, 0.4], [-0.39, -1.28, 0.36], [0.18, 0.23, -1.21]]}]}, "measured": ["Measured: refractive index 1.81 (at 589 nm, middle principal value)."], "structure": {"cell": {"a": 6.627, "b": 4.797, "c": 4.849}, "sites": [["Hg", "2a", 0, 0.1758, 0], ["S", "2a", 0, 0.6768, 0.4889], ["O", "2a", 0, 0.3734, 0.4345], ["O", "2a", 0, 0.7145, 0.7909], ["O", "4b", 0.1775, 0.8139, 0.3566]], "relaxed_in": "r²SCAN", "starting_structure": "a measured one from the Crystallography Open Database"}, "ground_state": {"method": "r²SCAN", "program": "dft", "energy_above_hull_meV_per_atom": 0, "magnetic_order": "none"}, "run_times": {"this_property": ["HSE06 single point (12 atoms, 36 k-points): 14 s on 16 vCPUs (AMD EPYC).", "HSE06 DFPT permittivity and Born charges with their ground state (12 atoms, 36 k-points, further k-points of its own for the field's response): 41 s on 16 vCPUs (AMD EPYC).", "Together these used 15 vCPU-minutes."]}}